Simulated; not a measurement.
{"formula": "Li2SrOs2O7", "space_group": "I4/mmm", "property": "a calculation that gave no result", "of": {"calculation": "magnetocrystalline anisotropy", "settings": {"functional": "r2SCAN", "self-consistent": false}}, "method": {"name": "magnetocrystalline anisotropy, for the crystal as relaxed in r²SCAN", "program": "dft"}, "notes": ["The remaining notes are on the crystal's structure and ground state.", "With spin–orbit coupling a gap in r²SCAN is usually too narrow, so it needn't be nearer the real one than the gap without.", "The magnetic orders were compared without spin–orbit coupling, which is strong on Os, and can change which is lowest.", "r²SCAN can choose the wrong magnetic order, or give one to a crystal that really has none."], "caution": "The crystal's structure or ground state is in some doubt; see the notes after the results.", "structure": {"cell": {"a": 3.859, "c": 17.935}, "sites": [["Li", "4d", 0, 0.5, 0.25], ["Sr", "2a", 0, 0, 0], ["Os", "4e", 0, 0, 0.3856], ["O", "2b", 0, 0, 0.5], ["O", "4e", 0, 0, 0.281], ["O", "8g", 0, 0.5, 0.108]], "relaxed_in": "r²SCAN", "starting_structure": "a calculated one, made by putting other elements into a structure from the Materials Project or the Crystallography Open Database and relaxing it with the learned potential PET-OMat"}, "ground_state": {"method": "r²SCAN", "program": "dft", "energy_above_hull_meV_per_atom": 32, "magnetic_order": "antiferromagnetic"}, "notes_on_the_results": {"notes": ["The anisotropy is not settled, since the spins' response to spin–orbit coupling could not be solved in second variation. Self-consistent runs, which don't need that response, weren't made.", "The remaining notes are on the crystal's structure and ground state.", "Without a U, the gap in r²SCAN of a compound with moments on an open d shell can be several times too narrow."]}, "run_times": {"this_calculation": ["r²SCAN single point with force-theorem magnetic anisotropy, stopped by an error (24 atoms, 75 k-points, spin-polarised): 33 s on 16 vCPUs (Intel Xeon).", "r²SCAN single point (24 atoms, 75 k-points, spin-polarised): 20 s on 16 vCPUs (Intel Xeon).", "pymatgen, Ewald sums of magnetic dipoles: 1 s on 4 vCPUs (AMD EPYC).", "Together these used 14 vCPU-minutes."]}}